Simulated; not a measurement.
{"formula": "Fe2VSn", "space_group": "Fm-3m", "property": "relaxed structure and ground state", "method": {"name": "PBEsol", "program": "dft", "in_general": "The crystal is relaxed with density functional theory in a plane-wave PAW code, using PBEsol, a GGA functional, with spin. DFT starts from a learned potential's guess (PET-MAD or PET-OMat) where that lies near the starting structure, and from the starting structure too where the guess goes far. A few collinear magnetic orders are tried wherever a moment survives, and the relaxation keeps the starting symmetry unless such an order lowers it. All this is at 0 K, for perfectly ordered crystals, without zero-point energy, spin–orbit coupling, a Hubbard U or long-range dispersion forces."}, "values": {"volume_Å3_per_atom": 13.0, "density_g_per_cm3": 8.99, "formation_energy_eV_per_atom": -0.069, "band_gap_eV": 0.0, "magnetic_order": "antiferromagnetic", "net_spin_moment_μB_per_formula_unit": 0.0, "largest_atomic_spin_moment_μB": 1.24}, "structure": {"cell": {"a": 5.925}, "sites": [["Fe", "8c", 0.25, 0.25, 0.25], ["V", "4a", 0, 0, 0], ["Sn", "4b", 0.5, 0.5, 0.5]], "relaxed_in": "PBEsol", "starting_structure": "a measured one from the Crystallography Open Database", "before_relaxation": {"space_group": "Fm-3m", "cell": {"a": 5.959}, "sites": [["Fe", "8c", 0.25, 0.25, 0.25], ["V", "4a", 0, 0, 0], ["Sn", "4b", 0.5, 0.5, 0.5]]}}, "measured": ["Measured at an unlisted temperature: a = 5.959 Å (Buschow et al., Journal of Magnetism and Magnetic Materials 38, 1, 1983; COD 1523356). The relaxed volume is 1.7% smaller."], "notes_on_the_results": {"notes": ["Relaxed Fe₂VSn: space group Fm-3m, 4 atoms in the primitive cell, 13.00 Å³ per atom, 8.99 g/cm³", "Neighbours: Fe has 4 Sn at 2.57 Å, 4 V at 2.57 Å and 6 Fe at 2.96 Å. V has 8 Fe at 2.57 Å and 6 Sn at 2.96 Å. Sn has 8 Fe at 2.57 Å and 6 V at 2.96 Å.", "Formation energy: −0.069 eV per atom, from hcp Fe (space group P6_3/mmc, antiferromagnetic in PBEsol, unlike the real metal; PBEsol puts this form 37 meV per atom lower than bcc Fe), bcc V (space group Im-3m) and white Sn (space group I4_1/amd; PBEsol puts this form 26 meV per atom lower than grey Sn).", "Magnetism: antiferromagnetic, with no net moment. Spins are opposed in 1/3 of the Fe–Fe pairs at 2.96 Å and in 2/3 at 4.19 Å. The spins form alternating (100) layers, 3.0 Å apart. The moments within atomic spheres, whose radii are about 0.4 of each atom's shortest bond and so grow with it, are Fe ±1.24 μB.", "This is the lowest state found from 14 collinear starts. On the structure relaxed from parallel spins, rougher runs with fewer k-points give the states these energies in meV per Fe, by the share of pairs that are opposed: this order (1/3 of Fe–Fe at 2.95 Å), −39; parallel (0.6 μB on Fe and 0.2 μB on V), 0; 2/3 of Fe–Fe at 2.95 Å (0.8 μB on Fe), +7.1. With each relaxed and with the full k-points, this state lies 54 meV per Fe below parallel spins. The list leaves out further states, from +17.7 up.", "This order strains the crystal by up to 2.7%, which is averaged out in the structure above.", "Band gap (PBEsol): none, so it is a metal. The density of states at the Fermi level, averaged over about 0.1 eV, is 0.54 per eV per atom."]}, "run_times": {"this_calculation": ["PBEsol single point, 16 runs: from 3 s (4 atoms, 8×8×8 k-mesh, spin-polarised, light settings) to 21 s (8 atoms, 768 k-points, spin-polarised) on 4 vCPUs, summing to 2.3 min.", "PBEsol relaxation, 8 runs (spin-polarised): from 5 s (4 atoms, 9×9×9 k-mesh, 5 steps) to 16 s (8 atoms, 360 k-points, 7 steps) on 4 vCPUs, summing to 97 s.", "PBEsol single point, 4 runs (4 atoms, spin-polarised, light settings): from 3 s to 20 s (both of those: 8×8×8 k-mesh) on 4 vCPUs, summing to 43 s.", "PBEsol single point with band energies (8 atoms, 768 k-points, bands at 207 k-points, spin-polarised): 7 s on 16 vCPUs (AMD EPYC).", "Together these used 20 vCPU-minutes."]}}